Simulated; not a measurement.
{"formula": "Ba3CrS5", "space_group": "P6_3/mcm", "property": "plasma frequency and Fermi velocity", "method": {"name": "r²SCAN", "program": "The DFT code and BoltzTraP2 26.3.1", "known_error": "In our tests on 28 metals, its plasma frequencies missed the measured ones by 13% in the median and were mostly too high, most of all in the magnets Fe and FeSn, at 1.7 and 2.6 times the measured."}, "notes": ["BoltzTraP2 interpolated the bands from 168 irreducible k-points. The sums over the Fermi surface are at 300 K, without spin–orbit coupling. The plasma frequency is Drude's, unscreened. All electrons are taken to have one mean free path λ, which isn't calculated. Correlations that make electrons heavier are left out.", "These are the figures of the magnetic order that is given, and can change much with that order.", "The remaining notes are on the crystal's structure and ground state.", "Without a U, r²SCAN can turn an insulating sulfide or selenide with moments into a metal, as r²SCAN did GaV₄S₈ in our tests, though most such metals had no gap in HSE06 either.", "r²SCAN can give a metal moments that are too large, or that the real one lacks, and can choose the wrong order."], "caution": "Some of these results are doubtful; see the notes after them.", "structure": {"cell": {"a": 9.222, "c": 6.099}, "sites": [["Ba", "6g", 0.3813, 0, 0.25], ["Cr", "2b", 0, 0, 0], ["S", "4d", "1/3", "2/3", 0], ["S", "6g", 0.7899, 0, 0.25]], "relaxed_in": "r²SCAN", "starting_structure": "a measured one from the Crystallography Open Database"}, "values": {"plasma_frequency_eV": 2.6, "rms_fermi_velocity_1e5_m_per_s": 9.86, "resistivity_times_mean_free_path_1e-16_ohm_m2": 71.3, "lowest_plasma_frequency_eV": 0.02, "highest_plasma_frequency_eV": 4.51, "resistivity_times_mean_free_path_along_best_axis_1e-16_ohm_m2": 23.8, "resistivity_times_mean_free_path_along_worst_axis_1e-16_ohm_m2": null, "spin_polarisation_of_current_percent": -3}, "ground_state": {"method": "r²SCAN", "program": "dft", "energy_above_hull_meV_per_atom": 73, "magnetic_order": "ferrimagnetic"}, "notes_on_the_results": {"notes": ["The plasma frequency is 0.02 eV in the ab plane and 4.51 along c, with a root mean square of 2.60.", "The resistivity times λ is over 100000 × 10⁻¹⁶ Ω m² in the ab plane and 23.8 along c, with a harmonic mean of 71.3. A product of over 999 isn't given as a value, since it is only rough, and the k-mesh's noise can make it far too low.", "The mean plasma frequency is 1.81 eV for the majority spin and 1.87 eV for the minority spin, which add in squares. In these sums the two spins have 0.03 and 0.03 states per eV and atom, with root-mean-square velocities of 9.55 and 10.2 × 10⁵ m/s. With one relaxation time, the current's spin polarisation is 3%, in favour of the minority spin.", "A plasma frequency under 0.2 eV may be mostly the k-mesh's noise.", "Its free electrons move almost only along one direction. Such a metal often opens a gap by a Peierls distortion, which needs a larger cell or less symmetry than the relaxation allows.", "The remaining notes are on the crystal's structure and ground state.", "The crystal's relaxation began in space group P6_3cm with 18 atoms in the primitive cell, and ended within 0.03 Å of the higher symmetry of space group P6_3/mcm."]}, "run_times": {"this_property": ["r²SCAN single point with band energies, 5 runs (18 atoms, 288 k-points, spin-polarised): from 42 s (bands at 31 k-points) to 2.3 min (bands at 320 k-points) on 16 vCPUs (AMD EPYC), summing to 7.2 min.", "BoltzTraP2, band interpolation and Boltzmann transport, 3 runs (18 atoms, 4 bands): from 2 s (31 irreducible k-points) to 2 s (168 irreducible k-points) on 4 vCPUs (Intel Xeon), summing to 6 s.", "Together these used 1.9 vCPU-hours."]}}